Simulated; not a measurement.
{"formula": "Sr2RhPt3In4", "space_group": "P-4m2", "property": "electric field gradients and quadrupole couplings", "method": {"name": "r²SCAN", "program": "dft", "known_error": "These runs use's own PAW data, which differ from the ground state's."}, "notes": ["The gradients are for atoms at rest. Vzz is the tensor's principal value of largest size. A coupling is the size of eQVzz/h, for the isotope's tabulated quadrupole moment Q (Stone, IAEA, INDC(NDS)-0833, 2021). A site's number counts its element's sites in the structure's order.", "Spin–orbit coupling is left out, which can move the gradients at and beside Pt and In. In our tests it moved some heavy elements' by next to nothing, and Bi's in Bi₂Se₃ by over half."], "caution": "Some of these results are doubtful; see the notes after them.", "values": {"sites": {"Sr": {"Vzz_1e21_V_per_m2": 1.55, "asymmetry": 0.1, "isotope": "87Sr", "quadrupole_coupling_size_MHz": 11.4, "highest_NQR_line_MHz": 1.9}, "Rh": {"Vzz_1e21_V_per_m2": 1.49, "asymmetry": 0.0}, "Pt1": {"Vzz_1e21_V_per_m2": 16.6, "asymmetry": 0.0, "Vzz_axis": "along c"}, "Pt2": {"Vzz_1e21_V_per_m2": -8.42, "asymmetry": 0.05, "Vzz_axis": "along c (towards a neighbouring In)"}, "In1": {"Vzz_1e21_V_per_m2": -1.66, "asymmetry": 0.0, "isotope": "115In", "quadrupole_coupling_size_MHz": 30.9, "highest_NQR_line_MHz": 5.15}, "In2": {"Vzz_1e21_V_per_m2": -1.5, "asymmetry": 0.0, "isotope": "115In", "quadrupole_coupling_size_MHz": 28.0, "highest_NQR_line_MHz": 4.67}, "In3": {"Vzz_1e21_V_per_m2": -7.86, "asymmetry": 0.08, "isotope": "115In", "quadrupole_coupling_size_MHz": 147, "highest_NQR_line_MHz": 24.4}}}, "structure": {"cell": {"a": 4.544, "c": 11.121}, "sites": [["Sr", "2g", 0, 0.5, 0.2404], ["Rh", "1a", 0, 0, 0], ["Pt", "1b", 0.5, 0.5, 0], ["Pt", "2g", 0, 0.5, 0.6358], ["In", "1c", 0.5, 0.5, 0.5], ["In", "1d", 0, 0, 0.5], ["In", "2g", 0, 0.5, 0.8752]], "relaxed_in": "r²SCAN", "starting_structure": "a calculated one from the Alexandria database"}, "ground_state": {"method": "r²SCAN", "program": "dft", "energy_above_hull_meV_per_atom": 29, "magnetic_order": "none"}, "notes_on_the_results": {"notes": ["By Löwdin's projections in the DFT code, Pt1's d orbitals hold 9.11 electrons, and dxy + dx²−y² − (dxz + dyz)/2 − dz² is −0.08, with z along the axis of Vzz; Pt2's d orbitals hold 9.14 electrons, and dxy + dx²−y² − (dxz + dyz)/2 − dz² is +0.03, with z along the axis of Vzz. These counts move charge from anions to cations, so they compare only between sites with like neighbours, and to about 0.03 electron. A positive imbalance makes Vzz more positive, but uneven p orbitals, which aren't counted, often outweigh it.", "The gradient at Pt1 and Pt2 is what is left of large parts that cancel.", "At Sr, Rh, In1, In2 and In3, a coarser mesh of k-points may change the gradient by up to a quarter, or by 0.04 × 10²¹ V/m² where it is small.", "We haven't compared a gradient at Pt1 and Pt2 with measurement, so the known error doesn't cover it."]}, "run_times": {"this_property": ["r²SCAN single point with electric field gradients (10 atoms, 1,620 k-points): 3.5 min on 4 vCPUs (Intel Xeon).", "r²SCAN single point with electric field gradients on a coarser k-mesh as a check (10 atoms, 784 k-points): 72 s on 4 vCPUs (Intel Xeon).", "r²SCAN single point (10 atoms, 384 k-points): 47 s on 4 vCPUs (AMD EPYC).", "Together these used 22 vCPU-minutes."]}}